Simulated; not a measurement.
{"material": "amorphous Hf₆₈Lu₃₂ oxynitride with 50% N", "nominal_atomic_percent": {"Hf": 27.51, "Lu": 12.94, "N": 29.77, "O": 29.77}, "how_its_cells_were_made": "The learned potential PET-MAD-S 1.6 cooled 6 melts of about 100 atoms (starting temperature 4300 to 4500 K) at 96 to 890 K/ps, with its pressure corrected to DFT's, to 45% of their starting temperature, and then to 300 K in a few ps. VASP, in r²SCAN+rVV10 without spin, then relaxed each glass's atoms and volume at 0 K. Springs kept the hot anions from pairing. So fast a quench leaves more disorder than a real glass has, and the composition may really crystallise or unmix.", "cell": "Number 3 of 6. One cell's values scatter about the glass's.", "atoms_in_the_cell": {"Hf": 27, "Lu": 13, "N": 29, "O": 30}, "structure": {"method": "A learned potential's quench, last relaxed in r²SCAN+rVV10 by our DFT code.", "cubic_cell_side_angstrom": 11.035, "positions_angstrom": {"Hf": [[10.95, 10.55, 6.03], [10.3, 10.81, 10.69], [1.69, 10.42, 1.62], [4.29, 7.25, 1.63], [6.2, 7.64, 5.97], [10.21, 5.37, 10.06], [2.17, 8.24, 3.87], [0.23, 4.97, 4.62], [2.86, 0.53, 5.23], [5.25, 2.46, 5.62], [6.68, 1.33, 0.1], [4.33, 2.26, 2.45], [7.92, 10.35, 5.88], [2.2, 3.93, 7.82], [7.14, 8.07, 2.97], [8.39, 5.41, 6.13], [4.35, 10.04, 10.89], [4.94, 10.21, 3.18], [0.54, 6.96, 7.12], [8.53, 2.31, 5.46], [4.11, 4.03, 10.82], [8.63, 8.22, 8.3], [1.16, 2.26, 2.9], [1.79, 5.1, 1.84], [3.42, 5.03, 4.87], [5.6, 6.97, 8.99], [9.29, 10.99, 2.6]], "Lu": [[7.26, 5.47, 0.38], [10.5, 7.68, 1.41], [9.2, 3.12, 2.42], [6.45, 4.99, 3.7], [7.06, 3.93, 8.55], [7.58, 9.32, 0.16], [3.06, 8.94, 7.19], [2.55, 0.84, 8.65], [1.19, 2.64, 10.84], [9.99, 8.02, 4.51], [5.79, 0.11, 8.16], [10.46, 2.41, 8.0], [2.07, 7.54, 10.42]], "N": [[4.74, 3.69, 3.9], [5.82, 8.93, 1.66], [6.51, 9.34, 4.45], [0.5, 4.03, 9.18], [0.02, 0.65, 1.7], [7.75, 6.72, 4.59], [9.54, 9.0, 6.62], [6.15, 10.65, 10.27], [9.25, 9.47, 9.76], [6.87, 9.35, 7.3], [3.09, 2.94, 9.45], [5.6, 5.12, 9.76], [3.24, 5.81, 0.48], [9.56, 0.89, 6.59], [2.93, 6.47, 3.15], [1.64, 5.39, 6.29], [7.15, 6.37, 7.46], [2.76, 3.17, 1.4], [8.36, 1.41, 3.64], [0.14, 3.6, 1.56], [10.08, 6.7, 8.59], [8.8, 8.91, 2.18], [1.83, 3.92, 3.88], [9.64, 3.81, 4.51], [3.89, 10.16, 8.84], [8.5, 0.52, 0.64], [1.06, 8.37, 5.64], [4.68, 1.03, 4.26], [3.28, 9.14, 2.13]], "O": [[2.67, 0.83, 2.84], [0.06, 6.4, 3.19], [8.87, 3.69, 7.28], [5.5, 2.98, 0.84], [4.62, 7.51, 7.28], [9.1, 6.38, 0.55], [4.24, 7.98, 10.56], [6.94, 3.82, 5.62], [0.92, 0.85, 4.65], [0.71, 9.2, 0.18], [3.45, 9.64, 4.86], [6.82, 1.17, 6.29], [7.58, 4.24, 2.07], [0.67, 6.24, 0.32], [0.61, 9.0, 2.88], [7.13, 7.57, 10.04], [0.26, 1.07, 9.52], [8.47, 4.24, 10.06], [6.05, 6.36, 2.07], [1.38, 2.33, 7.13], [1.99, 7.58, 8.39], [5.21, 0.53, 1.58], [5.01, 6.36, 4.9], [2.61, 0.23, 11.03], [4.04, 1.17, 6.85], [10.15, 6.27, 5.81], [3.98, 3.86, 6.53], [1.78, 10.73, 6.93], [6.58, 2.01, 9.23], [9.67, 10.15, 4.44]]}}, "density": {"method": "The volume that VASP's r²SCAN+rVV10 gave after the learned potential's quench.", "known_error": "It was 4% from the measured density (root mean square) in 45 oxide glasses and dense films.", "g_per_cm3": 9.86}, "thermal_conductivity": {"method": "Calculated by the harmonic theory of Allen and Feldman, in r²SCAN+rVV10 without spin, by our plane-wave PAW DFT code. That relaxed the cell's atoms again at its volume, to 0.003 eV/Å, and found its force constants by perturbation theory, at 500 eV and Γ. They were interpolated to 4×4×4 wavevectors, with the long-ranged forces of the Born charges. A mode's diffusivity sums its couplings to the others by the heat flux, and we gave that sum's delta function a Gaussian's standard deviation of 1.1 meV, which is four spacings of the lower half of the modes. The modes have Bose–Einstein statistics, and the structure is frozen at every temperature. Anharmonicity, the long free paths of sound waves, any electrons' heat and a film's interfaces are left out.", "known_error": "It usually reads low, and it failed its check on films. For about 55 bulk oxide glasses at room temperature, it gave a median 0.8 of the measured value, and 0.65 to 1.1 for eight in ten. About a quarter of those were measured as diffusivities, which we multiplied by our own heat capacities. For 19 oxide and nitride films the median was 0.8 too, but that range was 0.5 to 1.6, and it predicted the changes between one laboratory's films no better than assuming none. In–Zn and In–Ga–Zn oxides read 0.45 to 0.75, and no oxide of Hf or Zr could be checked. Other temperatures are nearly unchecked, and the cold values can be much lower still, as Si₃N₄'s was at 100 K.", "at_300_k_w_per_m_k": 0.781, "along_x_y_and_z_at_300_k_w_per_m_k": [0.786, 0.788, 0.77], "by_temperature_w_per_m_k": {"100 K": 0.409, "150 K": 0.544, "200 K": 0.648, "250 K": 0.726, "300 K": 0.781, "400 K": 0.852, "500 K": 0.891, "600 K": 0.915}}, "dielectric_response": {"method": "Perturbation theory in r²SCAN+rVV10 by our DFT code, on a shifted 2×2×2 mesh, with the ions' part from the harmonic modes at Γ. One soft mode can dominate that part in a cell.", "known_error": "These weren't themselves checked against measurements. In 356 oxide cells both constants were a median 2% above those of a method in VASP, whose static constant erred by about 25% against measured oxides. That one was 1.6 to 1.8 times too high for five of nine films with much La or Zr, and only 0.4 to 0.6 of the four highest measured constants, those of Nb₂O₅, SrTa₂O₆, LaLuO₃ and a bismuth borate.", "electronic_dielectric_constant": 5.72, "static_dielectric_constant": 21.4, "mean_born_charges_e": {"Hf": 4.64, "Lu": 3.67, "N": -3.25, "O": -2.62}}, "notes_on_the_results": {"remarks": ["1 of the 6 melts showed Bragg peaks at first, and ended amorphous only when cooled again, faster."]}, "run_times": ["r²SCAN+rVV10 relaxation, perturbation theory with a field and Allen–Feldman sums in our DFT code (99 atoms): 1,085 s on 16 vCPUs (AMD EPYC)."]}